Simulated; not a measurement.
{"formula": "Ca6As2PN", "space_group": "P2_1/c", "property": "relaxed structure and formation energy", "method": {"name": "r²SCAN+rVV10", "program": "dft", "known_error": "On compounds with a large volume per atom in our tests, it missed measured formation enthalpies by 0.06 eV per atom and volumes by 1.7% on average. Its competing phases and elements may have used one too. Put on one zero, their energies agreed within 0.13 meV per atom in nine of ten, but about one magnetic run in fifty ended in another state."}, "notes": ["A learned potential took the relaxation's first steps, and DFT finished it. No distortion of lower symmetry was looked for, except any that an order of spins or orbitals brings, so the crystal may be unstable against one.", "The hull is built from a list of measured and predicted phases of these elements, in the same method. Most of those were relaxed by a learned potential and then loosely by DFT, which in a few left the potential's cell as it was.", "A label such as Ca1 counts that element's sites, in the structure's order.", "The formation energy is relative to fcc Ca, grey As, black P (measured enthalpies usually start from red P or else from white P, which lies higher) and N₂ molecules.", "Our list of phases has no other structure of this formula, so none was compared.", "The gap in r²SCAN+rVV10 is typically 20 to 30% too narrow, by our tests."], "values": {"formation_energy_eV_per_atom": -1.286, "energy_above_hull_meV_per_atom": 58, "cohesive_energy_eV_per_atom": 4.06, "band_gap_eV": 1.62, "gap_is_direct": true, "least_direct_gap_eV": 1.62, "density_g_per_cm3": 2.93, "volume_Å3_per_atom": 24.66, "magnetic_order": "none", "dimensions_of_bonding": 3, "is_polar": false, "nearest_neighbours_Å": {"Ca–N": 2.44, "Ca–P": 2.75, "Ca–As": 2.95}, "neighbours": {"Ca1": "1 N at 2.44 Å, 1 P at 2.75 Å and 2 As at 2.95 and 2.96 Å [CaNPAs₂, with angles of 89 to 144°]", "Ca2": "1 N at 2.44 Å, 1 P at 2.78 Å, 3 As (1 at 2.95, 1 at 3.28 and 1 at 3.47 Å) and 4 Ca (1 at 3.41 and 3 at 3.49 Å)", "Ca3": "1 N at 2.49 Å, 1 P at 2.76 Å, 3 As (1 at 2.98, 1 at 3.26 and 1 at 3.49 Å) and 4 Ca (1 at 3.40, 2 at 3.49 and 1 at 3.56 Å)", "As": "8 Ca at 2.95 to 3.49 Å", "P": "6 Ca (2 at 2.75, 2 at 2.76 and 2 at 2.78 Å)", "N": "6 Ca (4 at 2.44 and 2 at 2.49 Å)"}, "lowest_mixture_of_other_formulas": [{"formula": "Ca3AsN", "space_group": "Pnma", "share_of_atoms": 0.5, "formation_energy_eV_per_atom": -1.329, "structure_is_from": "the Materials Project"}, {"formula": "Ca3As2", "space_group": "Pnma", "share_of_atoms": 0.25, "formation_energy_eV_per_atom": -1.382, "structure_is_from": "our own calculations"}, {"formula": "Ca3P2", "space_group": "C2/m", "share_of_atoms": 0.25, "formation_energy_eV_per_atom": -1.333, "structure_is_from": "OQMD"}], "energy_above_that_mixture_meV_per_atom": 58}, "structure": {"cell": {"a": 6.899, "b": 7.251, "c": 12.028, "beta": 124.96}, "sites": [["Ca", "4e", 0.1599, 0.045, 0.2666], ["Ca", "4e", 0.2633, 0.6812, 0.0524], ["Ca", "4e", 0.3799, 0.2117, 0.0576], ["As", "4e", 0.2664, 0.0647, 0.7491], ["P", "2a", 0, 0, 0], ["N", "2d", 0.5, 0, 0.5]], "relaxed_in": "r²SCAN+rVV10", "before_relaxation": {"source": "a calculated one from the Alexandria database", "space_group": "P2_1/c", "cell": {"a": 6.953, "b": 7.303, "c": 12.132, "beta": 124.96}, "sites": [["Ca", "4e", 0.1601, 0.0441, 0.2663], ["Ca", "4e", 0.263, 0.6816, 0.0522], ["Ca", "4e", 0.3791, 0.2115, 0.0574], ["As", "4e", 0.2667, 0.065, 0.7489], ["P", "2a", 0, 0, 0], ["N", "2d", 0.5, 0, 0.5]]}}, "notes_on_the_results": {"notes": ["Through its 2 As, 1 P and 1 N, Ca1 shares edges with 6 Ca, and corners with 12 Ca (Ca–N/P/As–Ca 89 to 180°). Through their 3 As, 1 P and 1 N, Ca2 and Ca3 each share edges with 9 Ca, and corners with 13 Ca (Ca–P/As/N–Ca 93 to 180°).", "No moments survive from a start with parallel spins.", "The band gap is direct, at Γ."]}, "run_times": {"relaxation_and_ground_state": ["The learned potential PET-MAD, first guess at the structure, which DFT may not use (20 atoms): 11 s on 4 vCPUs (AMD EPYC).", "r²SCAN+rVV10 single point, 2 runs (20 atoms): 12 s (24 k-points, spin-polarised) and 12 s (90 k-points) on 16 vCPUs (AMD EPYC).", "r²SCAN+rVV10 relaxation (20 atoms, 24 k-points, 5 steps): 12 s on 16 vCPUs (AMD EPYC).", "r²SCAN+rVV10 single point with band energies, 2 runs (20 atoms, 24 k-points): 9 s (bands at 5 k-points) and 16 s (bands at 53 k-points) on 16 vCPUs (AMD EPYC).", "Together these used 17 vCPU-minutes."]}}